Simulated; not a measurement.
{"material": "Si₀.₈₇₅Ge₀.₁₂₅/Si₀.₁₈₇₅Ge₀.₈₁₂₅ on Si(001)", "family": "junctions of silicon, germanium and tin", "design": {"substrate": "Si", "face": "001", "first": "Si0.875Ge0.125", "second": "Si0.1875Ge0.8125"}, "junction": "Si₀.₈₇₅Ge₀.₁₂₅/Si₀.₁₈₇₅Ge₀.₈₁₂₅ on Si(001)", "substrate": "Si", "face": "001", "method": "VASP. Each layer is strained to the substrate's lattice and relaxed in r²SCAN+rVV10. Its band edges are HSE06's, plus the shift that spin–orbit coupling gives the valence edge in r²SCAN. A superlattice of the two, relaxed in r²SCAN, lines them up. An alloy's conduction edge is the centre of its lowest unfolded valley. Its valence edge comes from the centre of its cell's three top levels, split again by the standard three-band formula, with its parents' calculated splitting under this strain and the cell's own strength of spin–orbit coupling.", "check_against_measurements": {"summary": "Against 19 measured junctions on (001), the barrier for holes missed by 0.10 eV on average, which passed narrowly. Most were measured by only one laboratory each, 17 have pure silicon as one side, and only three differ in tin, by up to 10%. The four barriers for electrons all join silicon to alloys with at most 35% germanium, so those in germanium-rich or tin alloys are unchecked, as are junctions of germanium with its tin alloys, the (110) face and the gaps.", "properties": {"barrier for holes": {"bar": "met", "least_change_taken_as_resolved": "0.2 eV"}, "barrier for electrons": {"bar": "missed, with only four measured junctions against the six needed, though those were 0.05 eV off on average", "least_change_taken_as_resolved": "0.2 eV"}}}, "limits": "The atoms are at rest and the interfaces abrupt. Each layer is taken as coherent and uniform, whether or not it could be grown so. This method's gaps are mostly too small, by up to about 0.3 eV in cubic III–V compounds, 0.5 in cubic II–VI ones and 0.9 in ZnO, so it can close a narrow gap that is really open. Against the centre of the top levels in cells of 256 atoms, in r²SCAN without spin–orbit coupling, an alloy's valence edge was mostly within 0.04 eV, but up to 0.12 too low in alloys of very unlike anions, whose highest, partly localised level lay up to 0.18 above it. The small cell also mixes the valleys, so the conduction edge can lie 0.3 eV above the cell's lowest level, and is then uncertain by about 0.1.", "definition": "A barrier is the step in energy that a carrier meets in passing from the first layer into the second, as the mean of the superlattice's two interfaces. For electrons it is the second layer's conduction edge less the first's, and for holes the first layer's valence edge less the second's.", "barriers_eV": {"HSE06": {"electrons": 0.267, "holes": -0.663}, "HSE06 with spin–orbit coupling": {"electrons": 0.267, "holes": -0.718}}, "alignment_as_calculated": "of type II, with electrons in the first layer and holes in the second, whose edges lie 0.30 eV apart", "first_layer": {"material": "Si0.875Ge0.125", "cell": "one special quasirandom structure of 32 atoms", "unstrained_a_by_Vegards_law_A": 5.459, "mean_strain_in_plane_percent": -0.49, "strain_along_growth_axis_percent": 0.29, "mean_tensile_stress_in_plane_GPa": -0.7, "mean_bond_lengths_A": {"Ge–Ge": 2.422, "Si–Ge": 2.383, "Si–Si": 2.35}, "band_gap_eV": {"HSE06": 1.05, "HSE06 with spin–orbit coupling": 1.022}, "HSE06_valleys_above_conduction_edge_eV": {"Δ": [0.0, 0.0, 0.07], "X": [0.08, 0.12, 0.16], "L": [0.98, 0.98, 0.99, 0.98], "Γ": [2.13]}, "splitting_of_top_two_valence_bands_from_its_parents_under_this_strain_eV": 0.032, "small_cells_own_highest_level_above_the_valence_edge_eV": -0.001, "structure_before_relaxing": {"cell_A": [[7.682, 0.0, 0.0], [0.0, 7.682, 0.0], [0.0, 0.0, 10.969]], "symbols": ["Si", "Si", "Si", "Si", "Si", "Si", "Si", "Si", "Si", "Si", "Si", "Si", "Si", "Si", "Si", "Si", "Si", "Si", "Si", "Ge", "Si", "Ge", "Si", "Ge", "Si", "Si", "Si", "Si", "Si", "Si", "Ge", "Si"], "positions_A": [[0.0, 0.0, 0.686], [1.92, 0.0, 2.057], [1.92, 1.92, 3.428], [0.0, 1.92, 4.799], [0.0, 0.0, 6.17], [1.92, 0.0, 7.541], [1.92, 1.92, 8.912], [0.0, 1.92, 10.283], [0.0, 3.841, 0.686], [1.92, 3.841, 2.057], [1.92, 5.762, 3.428], [0.0, 5.762, 4.799], [0.0, 3.841, 6.17], [1.92, 3.841, 7.541], [1.92, 5.762, 8.912], [0.0, 5.762, 10.283], [3.841, 0.0, 0.686], [5.762, 0.0, 2.057], [5.762, 1.92, 3.428], [3.841, 1.92, 4.799], [3.841, 0.0, 6.17], [5.762, 0.0, 7.541], [5.762, 1.92, 8.912], [3.841, 1.92, 10.283], [3.841, 3.841, 0.686], [5.762, 3.841, 2.057], [5.762, 5.762, 3.428], [3.841, 5.762, 4.799], [3.841, 3.841, 6.17], [5.762, 3.841, 7.541], [5.762, 5.762, 8.912], [3.841, 5.762, 10.283]]}, "structure_after_relaxing": {"cell_A": [[7.682, 0.0, 0.0], [0.0, 7.682, 0.0], [0.0, 0.0, 10.95]], "symbols": ["Si", "Si", "Si", "Si", "Si", "Si", "Si", "Si", "Si", "Si", "Si", "Si", "Si", "Si", "Si", "Si", "Si", "Si", "Si", "Ge", "Si", "Ge", "Si", "Ge", "Si", "Si", "Si", "Si", "Si", "Si", "Ge", "Si"], "positions_A": [[0.004, 0.0, 0.683], [1.913, -0.003, 2.058], [1.897, 1.924, 3.397], [0.007, 1.924, 4.779], [0.028, -0.001, 6.129], [1.913, -0.007, 7.528], [1.898, 1.921, 8.876], [0.005, 1.925, 10.267], [0.007, 3.842, 0.688], [1.913, 3.845, 2.058], [1.916, 5.758, 3.423], [0.004, 5.758, 4.786], [0.004, 3.841, 6.149], [1.914, 3.848, 7.529], [1.916, 5.761, 8.902], [0.027, 5.759, 10.289], [3.837, -0.019, 0.709], [5.769, -0.007, 2.053], [5.785, 1.92, 3.401], [3.834, 1.923, 4.78], [3.813, -0.021, 6.154], [5.768, 0.017, 7.506], [5.785, 1.944, 8.895], [3.838, 1.925, 10.269], [3.834, 3.861, 0.714], [5.769, 3.849, 2.053], [5.765, 5.762, 3.428], [3.837, 5.757, 4.787], [3.837, 3.86, 6.175], [5.769, 3.824, 7.508], [5.764, 5.736, 8.924], [3.813, 5.759, 10.292]]}}, "second_layer": {"material": "Si0.1875Ge0.8125", "cell": "one special quasirandom structure of 32 atoms", "unstrained_a_by_Vegards_law_A": 5.609, "mean_strain_in_plane_percent": -3.16, "strain_along_growth_axis_percent": 2.18, "mean_tensile_stress_in_plane_GPa": -5.2, "mean_bond_lengths_A": {"Ge–Ge": 2.41, "Si–Ge": 2.373, "Si–Si": 2.335}, "band_gap_eV": {"HSE06": 0.654, "HSE06 with spin–orbit coupling": 0.571}, "HSE06_valleys_above_conduction_edge_eV": {"Δ": [0.0, 0.0, 0.49], "X": [0.15, 0.15, 0.58], "L": [0.29, 0.31, 0.31, 0.3], "Γ": [1.08]}, "splitting_of_top_two_valence_bands_from_its_parents_under_this_strain_eV": 0.134, "small_cells_own_highest_level_above_the_valence_edge_eV": 0.002, "structure_before_relaxing": {"cell_A": [[7.682, 0.0, 0.0], [0.0, 7.682, 0.0], [0.0, 0.0, 11.561]], "symbols": ["Ge", "Ge", "Si", "Ge", "Si", "Ge", "Ge", "Ge", "Ge", "Ge", "Ge", "Ge", "Si", "Ge", "Ge", "Ge", "Ge", "Si", "Ge", "Ge", "Ge", "Ge", "Ge", "Ge", "Ge", "Ge", "Si", "Ge", "Ge", "Si", "Ge", "Ge"], "positions_A": [[0.0, 0.0, 0.723], [1.92, 0.0, 2.168], [1.92, 1.92, 3.613], [0.0, 1.92, 5.058], [0.0, 0.0, 6.503], [1.92, 0.0, 7.948], [1.92, 1.92, 9.394], [0.0, 1.92, 10.839], [0.0, 3.841, 0.723], [1.92, 3.841, 2.168], [1.92, 5.762, 3.613], [0.0, 5.762, 5.058], [0.0, 3.841, 6.503], [1.92, 3.841, 7.948], [1.92, 5.762, 9.394], [0.0, 5.762, 10.839], [3.841, 0.0, 0.723], [5.762, 0.0, 2.168], [5.762, 1.92, 3.613], [3.841, 1.92, 5.058], [3.841, 0.0, 6.503], [5.762, 0.0, 7.948], [5.762, 1.92, 9.394], [3.841, 1.92, 10.839], [3.841, 3.841, 0.723], [5.762, 3.841, 2.168], [5.762, 5.762, 3.613], [3.841, 5.762, 5.058], [3.841, 3.841, 6.503], [5.762, 3.841, 7.948], [5.762, 5.762, 9.394], [3.841, 5.762, 10.839]]}, "structure_after_relaxing": {"cell_A": [[7.682, 0.0, 0.0], [0.0, 7.682, 0.0], [0.0, 0.0, 11.462]], "symbols": ["Ge", "Ge", "Si", "Ge", "Si", "Ge", "Ge", "Ge", "Ge", "Ge", "Ge", "Ge", "Si", "Ge", "Ge", "Ge", "Ge", "Si", "Ge", "Ge", "Ge", "Ge", "Ge", "Ge", "Ge", "Ge", "Si", "Ge", "Ge", "Si", "Ge", "Ge"], "positions_A": [[-0.03, -0.001, 0.745], [1.916, 0.026, 2.178], [1.909, 1.925, 3.601], [0.017, 1.922, 5.039], [-0.002, 0.0, 6.434], [1.893, -0.004, 7.85], [1.914, 1.916, 9.308], [-0.012, 1.918, 10.751], [-0.0, 3.841, 0.726], [1.915, 3.814, 2.177], [1.911, 5.757, 3.601], [-0.035, 5.761, 5.039], [-0.028, 3.841, 6.452], [1.895, 3.845, 7.852], [1.914, 5.766, 9.307], [-0.004, 5.763, 10.75], [3.872, -0.001, 0.748], [5.767, -0.025, 2.178], [5.771, 1.895, 3.572], [3.822, 1.922, 4.99], [3.841, 0.001, 6.434], [5.788, 0.004, 7.852], [5.768, 1.946, 9.279], [3.854, 1.918, 10.742], [3.841, 3.841, 0.728], [5.766, 3.867, 2.177], [5.772, 5.786, 3.574], [3.876, 5.761, 4.991], [3.872, 3.841, 6.451], [5.787, 3.837, 7.853], [5.768, 5.736, 9.278], [3.845, 5.763, 10.741]]}}, "superlattice_before_relaxing": {"cell_A": [[7.682, 0.0, 0.0], [0.0, 7.682, 0.0], [0.0, 0.0, 33.618]], "symbols": ["Si", "Si", "Si", "Si", "Si", "Si", "Si", "Si", "Si", "Si", "Si", "Si", "Si", "Si", "Si", "Si", "Si", "Si", "Si", "Ge", "Si", "Ge", "Si", "Ge", "Si", "Si", "Si", "Si", "Si", "Si", "Ge", "Si", "Si", "Si", "Si", "Si", "Si", "Si", "Si", "Si", "Si", "Si", "Si", "Ge", "Si", "Si", "Si", "Si", "Ge", "Ge", "Si", "Ge", "Si", "Ge", "Ge", "Ge", "Ge", "Ge", "Ge", "Ge", "Si", "Ge", "Ge", "Ge", "Ge", "Si", "Ge", "Ge", "Ge", "Ge", "Ge", "Ge", "Ge", "Ge", "Si", "Ge", "Ge", "Si", "Ge", "Ge", "Ge", "Ge", "Si", "Ge", "Ge", "Ge", "Ge", "Ge", "Ge", "Si", "Ge", "Ge", "Ge", "Ge", "Si", "Ge"], "positions_A": [[0.004, 0.0, 0.683], [1.913, 7.679, 2.058], [1.897, 1.924, 3.397], [0.007, 1.924, 4.779], [0.028, 7.681, 6.129], [1.913, 7.675, 7.528], [1.898, 1.921, 8.876], [0.005, 1.925, 10.267], [0.007, 3.842, 0.688], [1.913, 3.845, 2.058], [1.916, 5.758, 3.423], [0.004, 5.758, 4.786], [0.004, 3.841, 6.149], [1.914, 3.848, 7.529], [1.916, 5.761, 8.902], [0.027, 5.759, 10.289], [3.837, 7.663, 0.709], [5.769, 7.675, 2.053], [5.785, 1.92, 3.401], [3.834, 1.923, 4.78], [3.813, 7.661, 6.154], [5.768, 0.017, 7.506], [5.785, 1.944, 8.895], [3.838, 1.925, 10.269], [3.834, 3.861, 0.714], [5.769, 3.849, 2.053], [5.765, 5.762, 3.428], [3.837, 5.757, 4.787], [3.837, 3.86, 6.175], [5.769, 3.824, 7.508], [5.764, 5.736, 8.924], [3.813, 5.759, 10.292], [0.004, 0.0, 11.632], [1.913, 7.679, 13.007], [1.897, 1.924, 14.346], [0.007, 1.924, 15.729], [0.007, 3.842, 11.637], [1.913, 3.845, 13.008], [1.916, 5.758, 14.373], [0.004, 5.758, 15.736], [3.837, 7.663, 11.659], [5.769, 7.675, 13.002], [5.785, 1.92, 14.351], [3.834, 1.923, 15.729], [3.834, 3.861, 11.664], [5.769, 3.849, 13.003], [5.765, 5.762, 14.378], [3.837, 5.757, 15.737], [7.652, 7.681, 17.169], [1.916, 0.026, 18.603], [1.909, 1.925, 20.025], [0.017, 1.922, 21.463], [7.68, 0.0, 22.858], [1.893, 7.678, 24.275], [1.914, 1.916, 25.732], [7.67, 1.918, 27.175], [7.682, 3.841, 17.15], [1.915, 3.814, 18.602], [1.911, 5.757, 20.025], [7.647, 5.761, 21.463], [7.654, 3.841, 22.876], [1.895, 3.845, 24.276], [1.914, 5.766, 25.731], [7.678, 5.763, 27.174], [3.872, 7.681, 17.172], [5.767, 7.657, 18.602], [5.771, 1.895, 19.997], [3.822, 1.922, 21.415], [3.841, 0.001, 22.858], [5.788, 0.004, 24.276], [5.768, 1.946, 25.703], [3.854, 1.918, 27.166], [3.841, 3.841, 17.152], [5.766, 3.867, 18.601], [5.772, 5.786, 19.998], [3.876, 5.761, 21.415], [3.872, 3.841, 22.875], [5.787, 3.837, 24.278], [5.768, 5.736, 25.703], [3.845, 5.763, 27.165], [7.652, 7.681, 28.632], [1.916, 0.026, 30.065], [1.909, 1.925, 31.488], [0.017, 1.922, 32.926], [7.682, 3.841, 28.612], [1.915, 3.814, 30.064], [1.911, 5.757, 31.488], [7.647, 5.761, 32.925], [3.872, 7.681, 28.634], [5.767, 7.657, 30.064], [5.771, 1.895, 31.459], [3.822, 1.922, 32.877], [3.841, 3.841, 28.614], [5.766, 3.867, 30.064], [5.772, 5.786, 31.46], [3.876, 5.761, 32.877]]}, "superlattice_after_relaxing": {"cell_A": [[7.682, 0.0, 0.0], [0.0, 7.682, 0.0], [0.0, 0.0, 33.618]], "symbols": ["Si", "Si", "Si", "Si", "Si", "Si", "Si", "Si", "Si", "Si", "Si", "Si", "Si", "Si", "Si", "Si", "Si", "Si", "Si", "Ge", "Si", "Ge", "Si", "Ge", "Si", "Si", "Si", "Si", "Si", "Si", "Ge", "Si", "Si", "Si", "Si", "Si", "Si", "Si", "Si", "Si", "Si", "Si", "Si", "Ge", "Si", "Si", "Si", "Si", "Ge", "Ge", "Si", "Ge", "Si", "Ge", "Ge", "Ge", "Ge", "Ge", "Ge", "Ge", "Si", "Ge", "Ge", "Ge", "Ge", "Si", "Ge", "Ge", "Ge", "Ge", "Ge", "Ge", "Ge", "Ge", "Si", "Ge", "Ge", "Si", "Ge", "Ge", "Ge", "Ge", "Si", "Ge", "Ge", "Ge", "Ge", "Ge", "Ge", "Si", "Ge", "Ge", "Ge", "Ge", "Si", "Ge"], "positions_A": [[-0.002, -0.005, 0.709], [1.919, 7.67, 2.058], [1.897, 1.928, 3.384], [0.012, 1.925, 4.778], [0.03, 7.68, 6.126], [1.912, 7.674, 7.528], [1.897, 1.921, 8.875], [0.006, 1.926, 10.268], [-0.009, 3.848, 0.696], [1.919, 3.853, 2.038], [1.92, 5.754, 3.423], [0.003, 5.756, 4.782], [0.006, 3.842, 6.148], [1.913, 3.848, 7.529], [1.916, 5.76, 8.902], [0.03, 5.757, 10.292], [3.843, 7.682, 0.715], [5.763, 7.683, 2.065], [5.785, 1.921, 3.414], [3.829, 1.925, 4.78], [3.811, 7.661, 6.154], [5.769, 0.017, 7.505], [5.786, 1.945, 8.897], [3.836, 1.925, 10.269], [3.85, 3.843, 0.702], [5.763, 3.84, 2.063], [5.762, 5.761, 3.427], [3.838, 5.755, 4.789], [3.836, 3.86, 6.176], [5.769, 3.823, 7.508], [5.765, 5.734, 8.926], [3.81, 5.757, 10.294], [0.004, 0.001, 11.631], [1.913, 7.68, 13.005], [1.895, 1.911, 14.365], [-0.013, 1.913, 15.721], [0.011, 3.841, 11.643], [1.913, 3.842, 13.026], [1.916, 5.77, 14.378], [0.001, 5.769, 15.728], [3.836, 7.663, 11.657], [5.768, 7.671, 12.995], [5.786, 1.918, 14.334], [3.853, 1.912, 15.725], [3.829, 3.86, 11.669], [5.768, 3.851, 12.999], [5.766, 5.763, 14.374], [3.84, 5.769, 15.728], [7.656, 7.682, 17.141], [1.908, 0.024, 18.598], [1.906, 1.927, 20.013], [0.016, 1.924, 21.456], [7.679, 0.002, 22.853], [1.892, 7.679, 24.271], [1.914, 1.916, 25.732], [7.67, 1.919, 27.182], [7.68, 3.84, 17.11], [1.907, 3.818, 18.586], [1.905, 5.756, 20.019], [7.646, 5.761, 21.462], [7.652, 3.84, 22.873], [1.895, 3.845, 24.274], [1.914, 5.766, 25.732], [7.677, 5.762, 27.181], [3.867, 7.655, 17.174], [5.774, 7.654, 18.587], [5.772, 1.895, 19.981], [3.822, 1.924, 21.402], [3.842, 0.001, 22.85], [5.788, 0.005, 24.273], [5.77, 1.948, 25.703], [3.855, 1.919, 27.166], [3.841, 3.867, 17.144], [5.773, 3.872, 18.585], [5.778, 5.786, 19.989], [3.877, 5.76, 21.404], [3.874, 3.841, 22.869], [5.788, 3.837, 24.275], [5.77, 5.735, 25.702], [3.847, 5.762, 27.167], [7.65, 7.681, 28.642], [1.922, 0.028, 30.068], [1.923, 1.917, 31.501], [0.02, 1.916, 32.923], [7.683, 3.841, 28.627], [1.922, 3.812, 30.079], [1.924, 5.765, 31.496], [7.65, 5.768, 32.913], [3.874, 7.682, 28.635], [5.761, 7.658, 30.076], [5.76, 1.894, 31.477], [3.821, 1.915, 32.922], [3.841, 3.84, 28.619], [5.76, 3.867, 30.078], [5.76, 5.788, 31.475], [3.875, 5.769, 32.92]]}, "run_times": ["r²SCAN+rVV10 relaxation of a strained layer in VASP, 2 runs (32 atoms): 632 to 2,044 s each on 16 vCPUs (AMD EPYC, Intel Xeon).", "r²SCAN and HSE06 levels of a strained layer in VASP, 2 runs (32 atoms): 923 to 4,023 s each on 16 vCPUs (AMD EPYC).", "r²SCAN levels of a strained layer, without and with spin–orbit coupling, in VASP, 2 runs (32 atoms): 376 to 512 s each on 16 vCPUs (AMD EPYC, Intel Xeon).", "r²SCAN relaxation of the superlattice in VASP (96 atoms): 735 s on 60 vCPUs (AMD EPYC)."]}